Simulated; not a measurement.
{"formula": "LaCu2Al3", "space_group": "Cmcm", "property": "relaxed structure and formation energy", "method": {"name": "r²SCAN", "program": "dft", "known_error": "On alloys and other crystals with few anions or none in our tests, it missed measured formation enthalpies by 0.05 eV per atom and volumes by 1.5% on average. Its competing phases and elements may have used any of our builds. Put on one zero, their energies agreed within 0.13 meV per atom in nine of ten, but about one magnetic run in fifty ended in another state."}, "notes": ["A learned potential took the relaxation's first steps, and DFT finished it. No distortion of lower symmetry was looked for, except any that an order of spins or orbitals brings, so the crystal may be unstable against one.", "The hull is built from a list of measured and predicted phases of these elements, in the same method. Most of those were relaxed by a learned potential and then loosely by DFT, which in a few left the potential's cell as it was.", "In our tests the cohesive energies of 22 transition metals missed by 0.4 eV per atom on average, and a compound carries its elements' errors in proportion.", "The states at the Fermi level are averaged over about 0.1 eV.", "A label such as Al1 counts that element's sites, in the structure's order.", "The formation energy is relative to double hcp La, fcc Cu and fcc Al."], "values": {"formation_energy_eV_per_atom": -0.437, "energy_above_hull_meV_per_atom": 47, "cohesive_energy_eV_per_atom": 4.19, "band_gap_eV": 0.0, "states_at_fermi_level_per_eV_per_atom": 0.31, "unenhanced_sommerfeld_coefficient_mJ_per_K2_per_mol_of_atoms": 0.74, "density_g_per_cm3": 5.38, "volume_Å3_per_atom": 17.85, "magnetic_order": "none", "dimensions_of_bonding": 3, "is_polar": false, "nearest_neighbours_Å": {"Cu–Al": 2.45, "La–Al": 3.25}, "neighbours": {"La": "11 Al at 3.25 to 3.73 Å, 8 Cu (4 at 3.62 and 4 at 3.66 Å) and 2 La at 3.67 Å", "Cu": "6 Al (2 at 2.45, 2 at 2.53 and 2 at 2.57 Å), 2 Cu at 2.54 Å and 4 La (2 at 3.62 and 2 at 3.66 Å)", "Al1": "4 Cu at 2.53 Å, 4 Al (2 at 2.64 and 2 at 2.77 Å) and 3 La (1 at 3.25 and 2 at 3.33 Å)", "Al2": "4 Cu (2 at 2.45 and 2 at 2.57 Å), 3 Al (1 at 2.64 and 2 at 2.82 Å) and 4 La (2 at 3.29, 1 at 3.32 and 1 at 3.73 Å)"}, "lowest_mixture_of_other_formulas": [{"formula": "LaCuAl3", "space_group": "I4mm", "share_of_atoms": 0.455, "formation_energy_eV_per_atom": -0.513, "structure_is_from": "the Materials Project"}, {"formula": "La2Cu5Al5", "space_group": "Pmmm", "share_of_atoms": 0.364, "formation_energy_eV_per_atom": -0.451, "structure_is_from": "Alexandria"}, {"formula": "LaCu6Al5", "space_group": "Fddd", "share_of_atoms": 0.182, "formation_energy_eV_per_atom": -0.406, "structure_is_by_analogy": true}], "energy_above_that_mixture_meV_per_atom": 34}, "structure": {"cell": {"a": 10.465, "b": 8.061, "c": 5.078}, "sites": [["La", "4c", 0, 0.1643, 0.25], ["Cu", "8e", 0.2979, 0, 0], ["Al", "4c", 0, 0.5681, 0.25], ["Al", "8g", 0.1946, 0.777, 0.25]], "relaxed_in": "r²SCAN", "before_relaxation": {"source": "a calculated one from the Alexandria database", "space_group": "Cmcm", "cell": {"a": 10.475, "b": 8.111, "c": 5.127}, "sites": [["La", "4c", 0, 0.1652, 0.25], ["Cu", "8e", 0.2968, 0, 0], ["Al", "4c", 0, 0.5672, 0.25], ["Al", "8g", 0.1931, 0.7775, 0.25]]}}, "notes_on_the_results": {"notes": ["The crystal lies 47 meV per atom above another structure of this formula, one built by analogy with a form of TbCu₂Al₃, in space group P6/mmm. That structure has a formation energy of −0.484 eV per atom and 17.6 Å³ per atom, and is listed with 6 atoms in its primitive cell. On its own mesh of k-points, that structure's gap is zero in r²SCAN.", "No lower state came from starting with parallel or opposed spins."]}, "run_times": {"relaxation_and_ground_state": ["The learned potential PET-MAD, first guess at the structure, which DFT may not use (12 atoms): 14 s on 4 vCPUs (Intel Xeon).", "r²SCAN single point, 8 runs (12 atoms): from 19 s (48 k-points, spin-polarised) to 68 s (180 k-points, spin-polarised, light settings) on 4 vCPUs (Intel Xeon), summing to 4.9 min.", "r²SCAN single point, 5 runs: from 9 s (12 atoms, 432 k-points) to 43 s (24 atoms, 90 k-points, spin-polarised, light settings) on 16 vCPUs, summing to 2.1 min.", "r²SCAN relaxation (12 atoms, 192 k-points, 5 steps): 9 s on 16 vCPUs (AMD EPYC).", "r²SCAN single point with band energies (12 atoms, 200 k-points, bands at 185 k-points): 7 s on 16 vCPUs (AMD EPYC).", "Together these used 58 vCPU-minutes."]}}